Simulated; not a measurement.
{"formula": "CaAg2Sn", "space_group": "Pmmn", "property": "band gap", "method": {"name": "HSE06, without phonons or spin–orbit coupling", "program": "dft", "known_error": "In our tests HSE06 closed several narrow gaps, of up to 0.3 eV, and an optical one of 0.75 eV. A zero can also be false where the real crystal has a lower symmetry."}, "values": {"band_gap_eV": 0.0, "band_gap_with_spin_orbit_eV": null}, "structure": {"origin_choice": 2, "cell": {"a": 4.855, "b": 6.541, "c": 5.717}, "sites": [["Ca", "2a", 0.25, 0.25, 0.1433], ["Ag", "4e", 0.25, 0.0231, 0.6323], ["Sn", "2b", 0.25, 0.75, 0.2329]], "relaxed_in": "r²SCAN", "starting_structure": "a calculated one from the Open Quantum Materials Database"}, "ground_state": {"method": "r²SCAN", "program": "dft", "energy_above_hull_meV_per_atom": 74, "band_gap_eV": 0.0, "band_gap_with_spin_orbit_eV": 0.0, "magnetic_order": "none"}, "notes_on_the_results": {"notes": ["HSE06 with spin–orbit coupling wasn't run, since so plain a metal would have no gap with it either."]}, "run_times": {"this_property": ["HSE06 single point with band energies (8 atoms, 72 k-points, bands at 8 k-points): 25 s on 16 vCPUs (Intel Xeon)."]}}